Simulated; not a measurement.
{"formula": "MgInAlS4", "space_group": "Imma", "property": "elastic stiffness", "method": {"name": "r²SCAN, from the stresses under strains of about 1% with the atoms relaxed, at 0 K", "program": "dft", "known_error": "In our tests of r²SCAN on semiconductors and insulators without moments, the bulk modulus was typically 6% from the measured one (167 crystals), and the shear modulus 4%, mostly too high (57)."}, "notes": ["The constants are the independent ones, in Voigt's notation, with x along a and y in the plane of a and b.", "The first three moduli are a polycrystal's, as Hill's means of Reuss's and Voigt's bounds, and they give the sound speeds and the Debye temperature. The hydrostatic bulk modulus is a single crystal's, in the limit of zero pressure. The minimum conductivity is Cahill's estimate of what vibrations alone would carry in the same solid fully disordered, at high temperature, and isn't the crystal's.", "An elastically stable crystal can still have unstable vibrations.", "The remaining notes are on the crystal's structure and ground state.", "The gap in r²SCAN is typically 20 to 30% too narrow, by our tests."], "values": {"bulk_modulus_GPa": 83.2, "shear_modulus_GPa": 40.0, "young_modulus_GPa": 103, "poisson_ratio": 0.29, "elastically_stable": true, "elastic_constants_GPa": {"C11": 140, "C12": 40.2, "C13": 64.0, "C22": 148, "C23": 66.3, "C33": 121, "C44": 53.4, "C55": 50.2, "C66": 26.9}, "density_g_per_cm3": 3.43, "hydrostatic_bulk_modulus_GPa": 83.2, "bulk_modulus_bounds_GPa": [83.2, 83.2], "shear_modulus_bounds_GPa": [38.0, 42.0], "universal_anisotropy_index": 0.52, "bulk_over_shear_modulus": 2.08, "young_moduli_along_x_y_z_GPa": [106, 111, 74.7], "linear_compressibilities_along_x_y_z_per_TPa": [4.26, 3.86, 3.91], "longitudinal_sound_speed_km_per_s": 6.31, "transverse_sound_speed_km_per_s": 3.41, "mean_sound_speed_km_per_s": 3.81, "debye_temperature_K": 415, "minimum_lattice_thermal_conductivity_W_per_m_K": 0.98}, "structure": {"cell": {"a": 7.347, "b": 7.442, "c": 10.423}, "sites": [["Mg", "4c", 0.25, 0.25, 0.25], ["In", "4a", 0, 0, 0], ["Al", "4e", 0, 0.25, 0.6333], ["S", "8h", 0, 0.0076, 0.2493], ["S", "8i", 0.249, 0.25, 0.4969]], "relaxed_in": "r²SCAN", "starting_structure": "a calculated one from the Alexandria database"}, "ground_state": {"method": "r²SCAN", "program": "dft", "energy_above_hull_meV_per_atom": 34, "magnetic_order": "none"}, "run_times": {"this_property": ["r²SCAN relaxation in a fixed cell for the elastic constants, 7 runs (14 atoms, 4×4×4 k-mesh): from 5 s (3 steps) to 16 s (4 steps) on 16 vCPUs, summing to 66 s."]}}